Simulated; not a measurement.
{"formula": "Rb2Cr2O7", "space_group": "C2/c", "property": "Seebeck coefficient against doping and temperature", "of": {"carriers": "electrons"}, "method": {"name": "Boltzmann equation at a constant relaxation time, on HSE06's bands with spin–orbit coupling, as our own script fitted them to its levels and r²SCAN's", "program": "The DFT code and BoltzTraP2 26.3.1", "known_error": "In our only tests with gaps over 1 eV in r²SCAN, on three oxides and TiCoSb, whose gaps reach 2.2 eV, it fell short of all 14 measured coefficients, typically by a third."}, "notes": ["BoltzTraP2 interpolated the bands from 37 k-points that symmetry leaves distinct, and misses further points near the edges by about 2 meV.", "Each mass is that of one parabolic band with as many electrons and the same conductivity or Seebeck coefficient.", "The values without an axis are for grains of all orientations side by side. In so low a symmetry the axes are the conductivity's principal ones, which are found anew at each doping and temperature.", "While one sign of carrier conducts, the coefficient depends on how the relaxation time changes with energy, and not on its length. The second set of values has scattering in proportion to the density of states, which in doped crystals missed measurements by more, nearly always falling short, and sometimes had the wrong sign.", "Doping only moves the Fermi level in the static crystal's bands, which is crude at 10²¹ per cm³. Phonon drag and polarons are left out, and whether the crystal can be so doped or so heated isn't calculated.", "The remaining notes are on the crystal's structure and ground state.", "In a chromate or an alkali metal's vanadate, the gap in r²SCAN can be too wide, as four were by 15 to 23% in our tests."], "caution": "Some of these results are doubtful; see the notes after them.", "values": {"net_doping_per_cm3": [1e+18, 1e+19, 1e+20, 1e+21], "seebeck_coefficient_microvolt_per_K": {"300 K": [-780, -582, -383, -184], "600 K": [-828, -630, -431, -232], "900 K": [-854, -655, -456, -257]}, "seebeck_coefficient_with_scattering_by_density_of_states_microvolt_per_K": {"300 K": [-764, -565, -367, -171], "600 K": [-816, -618, -419, -220], "900 K": [-844, -646, -447, -248]}, "seebeck_coefficient_by_axis_microvolt_per_K": {"best conducting": {"300 K": [-768, -569, -371, -170], "600 K": [-814, -615, -417, -217], "900 K": [-840, -641, -443, -243]}, "second": {"300 K": [-780, -581, -382, -181], "600 K": [-819, -620, -422, -221], "900 K": [-880, -682, -483, -284]}, "third": {"300 K": [-813, -615, -416, -219], "600 K": [-863, -664, -466, -267], "900 K": [-844, -646, -447, -247]}}, "conductivity_over_relaxation_time_1e18_per_ohm_m_s": {"300 K": [0.0017, 0.017, 0.17, 1.5], "600 K": [0.00098, 0.0098, 0.097, 0.91], "900 K": [0.00066, 0.0066, 0.066, 0.62]}, "conductivity_over_relaxation_time_by_axis_1e18_per_ohm_m_s": {"best conducting": {"300 K": [0.0025, 0.025, 0.25, 2.2], "600 K": [0.0013, 0.013, 0.13, 1.2], "900 K": [0.00083, 0.0083, 0.082, 0.77]}, "second": {"300 K": [0.0015, 0.015, 0.15, 1.4], "600 K": [0.00086, 0.0085, 0.085, 0.78], "900 K": [0.00061, 0.0061, 0.061, 0.59]}, "third": {"300 K": [0.001, 0.01, 0.1, 0.98], "600 K": [0.00078, 0.0078, 0.078, 0.75], "900 K": [0.00055, 0.0055, 0.055, 0.52]}}, "fermi_level_above_the_conduction_band_bottom_eV": {"300 K": [-0.19, -0.13, -0.07, -0.01], "600 K": [-0.43, -0.31, -0.19, -0.07], "900 K": [-0.68, -0.5, -0.32, -0.14]}, "conductivity_mass_in_electron_masses": {"300 K": [17, 17, 17, 19], "600 K": [29, 29, 29, 31], "900 K": [42, 42, 43, 45]}, "seebeck_mass_in_electron_masses": {"300 K": [9.2, 9.2, 9.1, 8.4], "600 K": [6.7, 6.7, 6.6, 6.3], "900 K": [5.4, 5.4, 5.4, 5.2]}, "highest_power_factor_over_relaxation_time_1e10_W_per_m_K2_s": {"300 K": 5.2, "600 K": 4.9, "900 K": 4.1}, "doping_at_that_power_factor_per_cm3": {"300 K": 9e+20, "600 K": 1e+21, "900 K": 1e+21}, "seebeck_coefficient_at_that_power_factor_microvolt_per_K": {"300 K": -194, "600 K": -232, "900 K": -257}, "gap_of_these_bands_eV": 4.31}, "structure": {"cell": {"a": 13.326, "b": 7.605, "c": 7.712, "beta": 91.57}, "sites": [["Rb", "8f", 0.1461, 0.1453, 0.3516], ["Cr", "8f", 0.101, 0.3289, 0.859], ["O", "4e", 0, 0.5632, 0.25], ["O", "8f", 0.0585, 0.2016, 0.0073], ["O", "8f", 0.1583, 0.2093, 0.7203], ["O", "8f", 0.1763, 0.4737, 0.9397]], "relaxed_in": "r²SCAN", "starting_structure": "a measured one from the Crystallography Open Database"}, "ground_state": {"method": "r²SCAN", "program": "dft", "energy_above_hull_meV_per_atom": 0, "magnetic_order": "none"}, "notes_on_the_results": {"notes": ["The electrons are so heavy that they may hop rather than move in bands, which the calculation assumes.", "The bands are r²SCAN's, corrected by a fit to HSE06's own levels at 38 k-points. Near the edges the fit misses a point that is left out of it by about 4 meV, on average.", "The bands have a gap of 4.31 eV, against a gap of 3.11 eV in r²SCAN with spin–orbit coupling.", "Within 0.3 eV of their bottom, the conduction bands have minima at Γ (one valley), at the zone-boundary point k = (0, 0, 0.5) (one valley, 0.04 eV higher), at the zone-boundary point k = (1, 0, 0) (one valley, 0.10 eV higher), at the zone-boundary point k = (0, 0, 0.5) (one valley, 0.13 eV higher) and further off at other points. Here k is in the reciprocal axes of the conventional cell. Valleys with a barrier of under 15 meV between them count as one.", "The highest power factor is sought among the dopings of 10¹⁷ to 10²¹ per cm³ that give the coefficient the carriers' own sign, and leave the Fermi level within 0.5 eV of the gap. At 600 and 900 K it is still rising at one of those limits."]}, "run_times": {"this_property": ["r²SCAN+SOC single point with band energies, 4 runs (22 atoms, 3×3×3 k-mesh): from 13 s (bands at 4 k-points) to 57 s (bands at 36 k-points) on 16 vCPUs, summing to 2.0 min.", "Gaussian-process model of a hybrid's correction to the bands, 3 runs: 1 to 2 s each on 4 vCPUs, summing to 4 s.", "HSE06+SOC single point with band energies, 5 runs (22 atoms, 18 k-points, bands at 6 k-points, light settings): 62 s to 2.1 min each on 32 vCPUs, summing to 7.4 min.", "BoltzTraP2, band interpolation and Boltzmann transport (22 atoms, 21 bands, 37 irreducible k-points): 4 s on 4 vCPUs (AMD EPYC).", "BoltzTraP2, band interpolation and search for valleys (22 atoms, 21 bands, 37 irreducible k-points): 2 s on 4 vCPUs (Intel Xeon).", "Together these used 4.5 vCPU-hours."]}}